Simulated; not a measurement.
{"formula": "ScRuCuIn", "space_group": "Pmmm", "property": "optical response and colour of a metal", "method": {"name": "r²SCAN", "program": "dft", "known_error": "In our tests on 21 metals, its reflectance near 633 nm missed the measured one by 4 percentage points in the median, but by 19 to 28 in copper, TiN and AuAl₂, and in an earlier test by 38 in VN."}, "notes": ["The spectrum is that of independent particles, without local fields or spin–orbit coupling. The free electrons' damping isn't calculated, but taken as 0.1 eV. The transitions between bands are smeared by 0.1 eV, and their lifetimes, which would smooth peaks and dips, are left out.", "A reflectance is a flat surface's at normal incidence, and the colour is that of its mirror reflection in daylight. They and ε are means over polarisations. The film is free-standing and has that mean ε, and the sunlight is AM1.5G. The sphere is far smaller than the wavelength, and a value for a range is a mean over photon energy. The dip is the lowest clear local minimum from 390 to 750 nm, and its place is only rough.", "r²SCAN puts the filled d bands of Cu too high, so any transitions from them begin too low, in a true metal by some tenths of an eV.", "The lowest plasmon is taken as the first energy at which ε₁ rises through zero with an ε₂ under 2, or under 5 if that zero is sharp. The strongest peak of energy loss can lie far higher. Over 8 eV ε₁ often grazes zero, so the plasmon can be many eV wide, and another zero could have counted. Its energy hasn't been tested against measurement."], "values": {"unscreened_plasma_energy_of_free_electrons_eV": 5.21, "least_unscreened_plasma_energy_over_polarisations_eV": 4.57, "polarisation_of_plasmon_and_onset": "along c", "lowest_plasmon_eV": 13.5, "interband_onset_eV": null, "reflectance_percent": {"450 nm": 45, "550 nm": 48, "633 nm": 49, "650 nm": 50}, "permittivity_at_633_nm": {"ε1": 3.9, "ε2": 17}, "dip_in_reflectance": {"wavelength_nm": 450, "reflectance_percent": 45}, "interband_ε2": {"0.5 eV": 29, "0.75 eV": 28, "1 eV": 23, "1.25 eV": 14, "1.5 eV": 16, "2 eV": 17, "3 eV": 17, "5 eV": 9.3}, "colour_CIELAB": {"L*": 75, "a*": 0, "b*": 2, "C*": 2}, "sunlight_absorbed_by_an_opaque_piece_percent": 45, "daylight_through_a_10_nm_film_percent": 27, "width_of_hyperbolic_range_eV": 0.0, "absorption_of_a_small_sphere_in_water_um2_per_um3": {"400 to 700 nm": 14, "700 to 1350 nm": 7.2}, "mean_interband_ε2_from_800_to_2500_nm": 21}, "structure": {"cell": {"a": 3.347, "b": 4.273, "c": 4.554}, "sites": [["Sc", "1a", 0, 0, 0], ["Ru", "1f", 0.5, 0.5, 0], ["Cu", "1d", 0.5, 0, 0.5], ["In", "1g", 0, 0.5, 0.5]], "relaxed_in": "r²SCAN", "starting_structure": "a calculated one from the Alexandria database"}, "ground_state": {"method": "r²SCAN", "program": "dft", "energy_above_hull_meV_per_atom": 67, "magnetic_order": "none"}, "notes_on_the_results": {"notes": ["The free electrons' plasma energy is 5.21 eV (4.6 along a, 5.4 along b and 5.5 along c). The plasmon is given for light polarised along c, where the crystal conducts best. That polarisation's ε₁ first rises through zero at 1.37 eV, but with an ε₂ of 16 that is too damped to count as a plasmon. The lowest zero that is sharp, or has little loss, is the plasmon at 13.50 eV.", "For light polarised along c, the ε₂ of the transitions between bands is already over 1 at 0.3 eV, the lowest energy that is looked at, so no onset is given. A clear window, in which it stays under 1 just above the plasmon, is looked for only where the plasmon lies under 5 eV.", "At 633 nm, by axis, ε is 12 + 19i along a, −0.02 + 21i along b and −0.66 + 11i along c. Depending on the polarisation, it reflects 48% along a, 55% along b and 45% along c, a contrast of 9 points by the unrounded values.", "The absorption of a small sphere of it in water has no strong, clear peak between 0.5 and 5 eV, but rises to 60 μm² per μm³ by 5 eV. The sphere's plasmon needs ε₁ near −3.5 and a small ε₂.", "From 1.18 eV to 2.79 eV, ε₁ is negative for one polarisation and positive for another, and that is the widest of several such stretches. But to count as hyperbolic it has to be larger in size than ε₂ in both, and no such range is 0.05 eV wide. Within that stretch it comes nearest at 1.43 eV, where ε is 6.4 + 14i along a, −7.4 + 16i along b and 0.26 + 18i along c."]}, "run_times": {"this_property": ["r²SCAN single point with independent-particle optics (4 atoms, 882 k-points, 441-point k-mesh for the optics, 62 bands, k·p interpolation between the k-points): 44 s on 4 vCPUs (Intel Xeon)."]}}